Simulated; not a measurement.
{"formula": "Nb4InAlC2", "space_group": "P-6m2", "property": "electron–phonon coupling and superconductivity", "method": {"name": "Harmonic phonons and their coupling to the electrons by linear response in r²SCAN, without spin–orbit coupling, and then the isotropic Eliashberg equations, with an assumed μ* of 0.13, the conventional value (arXiv:cond-mat/9604124), which we take at the phonons' root mean square energy", "program": "dft", "known_error": "In our tests on 39 superconductors it gave 0.3 to 5.5 times the measured transition temperature, and typically 1.3 times, on 20 its λ was typically 1.5 times the value inferred from experiment, and a few metals that hardly superconduct, or don't, got transitions of up to 12 K."}, "notes": ["The mesh of phonons stands for a supercell 13 Å wide. The electrons' smearing of 0.4 eV, with which the phonons were calculated, can hide a weak charge-density wave. For the sums over the Fermi surface, the phonons and their coupling were interpolated onto a much denser mesh.", "Our own script gets the gap at 0 K, which is Δ and not 2Δ, from the isotropic transition by Mitrović's fit, the coherence length from that gap, and the penetration depth from λ and the plasma energy, as means over directions for a crystal without defects."], "caution": "Some of these results are doubtful; see the notes after them.", "structure": {"cell": {"a": 3.142, "c": 14.216}, "sites": [["Nb", "2g", 0, 0, 0.3428], ["Nb", "2h", "1/3", "2/3", 0.1713], ["In", "1a", 0, 0, 0], ["Al", "1d", "1/3", "2/3", 0.5], ["C", "2i", "2/3", "1/3", 0.2565]], "relaxed_in": "r²SCAN", "starting_structure": "a calculated one, made by putting other elements into a structure from the Materials Project or the Crystallography Open Database and relaxing it with the learned potential PET-OMat"}, "values": {"electron_phonon_coupling_lambda": 0.41, "lambda_by_the_element_that_moves": {"Nb": 0.26, "In": 0.05, "Al": 0.05, "C": 0.06}, "three_lowest_branches_share_of_lambda_percent": 12, "most_strongly_coupled_share_of_the_zone_that_gives_half_of_lambda_percent": 40, "superconducting_temperature_K": 0.54, "superconducting_temperature_at_other_mu_star_K": {"0.10": 1.2, "0.16": 0.19}, "superconducting_temperature_anisotropic_K": 0.6, "superconducting_temperature_by_mcmillans_formula_K": 0.63, "superconducting_temperature_by_allen_and_dynes_formula_K": 0.64, "superconducting_gap_meV": 0.082, "london_penetration_depth_nm": 54, "coherence_length_nm": 890, "sommerfeld_coefficient_with_phonon_enhancement_mJ_per_K2_per_mol_of_formula_units": 12, "states_of_both_spins_at_fermi_level_per_eV_per_atom": 0.45, "plasma_energy_eV": 4.3, "root_mean_square_fermi_speed_1e6_m_per_s": 0.49, "coupling_weighted_logarithmic_mean_phonon_energy_meV": 25, "coupling_weighted_root_mean_square_phonon_energy_meV": 36, "lambda_times_mean_square_phonon_energy_meV2": 520, "phonon_energy_below_which_half_of_lambda_lies_meV": 23, "highest_phonon_energy_meV": 78}, "ground_state": {"method": "r²SCAN", "program": "dft", "energy_above_hull_meV_per_atom": 6, "magnetic_order": "none"}, "notes_on_the_results": {"notes": ["The anisotropic transition temperature is from equations that let the gap vary over the Fermi surface, and follow the density of states away from the Fermi level. At a quarter of that temperature, the middle 90% of the states at the Fermi level have gaps of 0.076 to 0.110 meV, a spread of 38% of their mean. With a transition under 1 K, that spread is unsure, and isn't among the values.", "With an eighth of the points on the mesh for the Fermi surface, λ comes out within 1%, and the transition within 0.1 K. The full mesh's density of states is within 3% of the converged one. The phonons' own mesh wasn't refined. At q = (0, 0, 0.5) and q = (0.5, 0, 0.5) in the reciprocal axes of the cell that is given, where a distortion would double the primitive cell, the phonons are merely interpolated, so an instability there could be missed."]}, "run_times": {"this_property": ["r²SCAN single point, 2 runs (8 atoms): 8 s (128 k-points) and 23 s (1,024 k-points) on 4 vCPUs (Intel Xeon).", "r²SCAN relaxation (8 atoms, 432 k-points, 4 steps): 17 s on 4 vCPUs (Intel Xeon).", "r²SCAN relaxation (8 atoms, 1,024 k-points, 4 steps): 8 s on 16 vCPUs (AMD EPYC).", "r²SCAN DFPT electron–phonon coupling with its ground state, Boltzmann resistivity and Eliashberg equations (8 atoms, 432 k-points, 16-point q-mesh, 8,192-point fine k- and q-mesh): 10 min on 60 vCPUs (Intel Xeon).", "Together these used 10 vCPU-hours."]}}